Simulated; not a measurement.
{"formula": "Sr2Ag5Al3", "space_group": "Ibam", "property": "orbital make-up of the electronic states", "method": {"name": "r²SCAN, with Löwdin's projections of the states", "program": "our DFT code", "known_error": "In our tests on 61 crystals, our DFT code and VASP agreed within 0.05 eV on a centre and 1 point on a share nine times in ten, but another choice of orbitals often changes a share by 10 to 60% of itself, and typically moves a centre by 0.1 eV, or by 0.3 for an early metal's d and 0.7 for a metal's p."}, "notes": ["Our DFT code projects the states on free atoms' orbitals, made orthogonal by Löwdin's method, and our own script averages over energy, so counts and shares are approximate.", "A shell's centre is the mean energy of the middle 80% of its filled states, over all its element's atoms, and its marks are the means around their 10% and 90% points. Its count includes its share of the bonds, so a formally empty shell has one too.", "Energies are from the Fermi level, and states are counted down to −12 eV, or −17 for Al 3p. A shell may have gaps between its marks, so its centre is a mean and needn't be a level. Weight in a distant band can pull a mark far out, and the centre too.", "Densities of states are of both spins, and are converged to about 5%, except beside narrow peaks and in dips. Those at the Fermi level are averaged over about 0.1 eV, so beside a steep edge they take in its tail.", "The rest of the states lies in shells that aren't named, such as most elements' outer s, or in no orbital, as between the atoms. Most metals' empty p shells aren't projected on, so their neighbours' counts and shares take in part of that weight.", "The empty d shell of Sr is projected on for the shares, and not for the counts.", "The d shell of Sr is wide enough to take in part of the neighbours' states, so its weight at the Fermi level can be too high."], "structure": {"cell": {"a": 10.816, "b": 13.505, "c": 6.019}, "sites": [["Sr", "8j", 0.2298, 0.1387, 0], ["Ag", "4a", 0, 0, 0.25], ["Ag", "8g", 0, 0.2925, 0.25], ["Ag", "8j", 0.1753, 0.4076, 0], ["Al", "4b", 0.5, 0, 0.25], ["Al", "8j", 0.0876, 0.8549, 0]], "relaxed_in": "r²SCAN", "starting_structure": "a calculated one from the Alexandria database"}, "values": {"filled_shells": {"Ag 4d": {"electrons_per_atom": 9.8, "centre_eV": -5.28, "lower_mark_eV": -6.1, "upper_mark_eV": -4.3}, "Al 3p": {"electrons_per_atom": 2.8, "centre_eV": -2.42, "lower_mark_eV": -5.9, "upper_mark_eV": -0.3}}, "states_at_the_fermi_level_per_eV_per_atom": 0.38, "mean_states_per_eV_per_atom_in_ranges_from_the_fermi_level": {"−1.5 to 0 eV": 0.39, "−0.3 to 0 eV": 0.44, "0 to 0.3 eV": 0.35, "0 to 1.5 eV": 0.4}, "shares_at_the_fermi_level_percent": {"Al 3p": 47, "Sr 4d": 25, "Ag 4d": 6, "the rest": 21}, "states_at_the_fermi_level_per_eV_per_atom_of_its_element": {"Sr 4d": 0.47, "Ag 4d": 0.048, "Al 3p": 0.59}}, "ground_state": {"method": "r²SCAN", "program": "our DFT code", "energy_above_hull_meV_per_atom": 60, "magnetic_order": "none"}, "notes_on_the_results": {"notes": ["Within 1.5 eV of the Fermi level the density of states, per eV and atom and averaged over about 0.1 eV, is highest (0.47) at +1.05 eV. Within 1.5 eV of the Fermi level it is lowest (0.33) at +1.35 eV."]}, "run_times": {"this_property": ["Our DFT code, r²SCAN single point with density of states, 2 runs (20 atoms, 7×7×7 k-mesh, 13×13×13 k-mesh for the density of states): 3.9 to 4.1 min each on 16 vCPUs (Intel Xeon).", "Of these, the runs added for the analysis of the shells (methods run: r²SCAN) used 66 vCPU-minutes.", "Of these, the runs added for the analysis of the Fermi level (methods run: r²SCAN) used 62 vCPU-minutes.", "A calculation may also rest on runs that weren't added for it."]}}